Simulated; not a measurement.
{"compound": "Mo(C6H6)2", "formula": "C12H12Mo", "g_per_mol": 252.2, "ligands_with_charges_guessed_from_their_bond_lengths": {"C6H6": "c1ccccc1, bound by 6 C in the start"}, "crystal": "This packing is hypothetical. The start is the measured structure of Cr(C6H6)2 (at 100 K, Lyssenko et al., 2006, doi:10.1021/jp057516v; COD 1505734), with its Cr replaced by Mo. A real crystal of the compound, if there is one, may pack or join in another way, which would probably make it less volatile. As it's used here, it's in Pa-3 and is made of molecules, with 4 C12H12Mo in a primitive cell.", "method": "Plane-wave PAW DFT in VASP 6.6.1, at 520 eV, without spin–orbit coupling. rev-vdW-DF2 relaxed the crystal, with its cell and in its starting symmetry unless a mode at Γ proved clearly unstable, and the free molecule. r²SCAN-D4, r²SCAN+rVV10 and, in all but the dearest crystals, PBE0-D4 are single points on those structures. The compound is taken to stay this crystal and to evaporate whole: melting, other crystal forms, the loss of a ligand and decomposition weren't calculated, so a value doesn't show that it can be sublimed. Each molecule is in a cube that keeps it over 9 Å from its images, with a dipole correction. The crystal's k-mesh is 2×2×2 for its energies, in a primitive cell of 9.6×9.6×9.6 Å. PBE0's exact exchange is cut off at 7 Å in both phases. No larger or smaller molecule was tried in the vapour. Every method shares rev-vdW-DF2's harmonic vibrations. The crystal has no thermal expansion or disorder, which overstates the entropy of sublimation and the pressure. The gas is ideal, with one conformer and any mirror image. Above its melting point the real pressure is the liquid's, which is lower. The vibrations come from finite differences, of 0.015 Å in the gas and 0.015 Å in the crystal, in a cell of 200 atoms at one k-point, with Phonopy and no dipole–dipole correction. Imaginary modes count as real, and none as under 8 cm⁻¹. By our own approximation, each group that can turn has a weak further spring, so that its entropy tends to a free rotor's and doesn't grow without limit.", "known_errors": ["In a check against measurements, rev-vdW-DF2 met our marks for enthalpies and temperatures, but missed our mark for changes between like compounds. They're mostly halides, carbonyls, cyclopentadienyls and β-diketonates, with no amide or alkoxide. Some vibrations, single points and gases' shapes were redone after its first scores.", "On 69 measured crystals the enthalpy's mean error was 13% in rev-vdW-DF2, 13% in r²SCAN-D4, 19% in r²SCAN+rVV10 and 11% in PBE0-D4, with biases of +8%, +3%, +17% and +3%. Part of that is the measurements', as two of one compound differ by 13% on average, in the 39 that have several. In rev-vdW-DF2 the change between 92 like pairs was off by 14 kJ/mol (81% of its mean size), with the right sign in 40 of the 53 changes of 10 kJ/mol or more.", "On 29, the kelvins at which a measured pressure is reached were off by 8%, 12%, 8% and 12%, in that order of methods, and the pressures by a mean 1.0, 1.6, 1.0 and 1.7 powers of ten. For the 16 metal-organics, hypothetical packings included, log10 of the calculated pressure over the measured one averaged +1.2, +1.9, +0.1 and +2.4, and 9 M(acac)3's entropies of sublimation were 12 to 20% too high, which r²SCAN+rVV10's high enthalpies offset.", "Hypothetical packings were off by 24% in 25 enthalpies and 15% in 6 temperatures, in rev-vdW-DF2. The worst temperature, ZrBr4's, was off by -44%.", "A second DFT program, our DFT code, repeated 44 early crystals' static energies on the same structures. It differed by a mean 1.5% in r²SCAN+rVV10, but was always lower in rev-vdW-DF2: by 4 to 7% for compounds with carbon, and by up to 18% for halides.", "In small crystals, 680 eV (six tested) or finer grids (five) moved the static energies by 0.6% at most. Another 3 Å on the least vacuum and the mesh's least repeat (eleven) moved them by up to 0.3%, or 2% in SbI3. A larger cell for the vibrations moved six crystals' entropies by up to 1.6%, and their lowest optical modes by up to 7%, but in 39 whose first cell had forces of over 0.04 eV/Å it moved the entropy by up to 6%, and in 17 of those a low mode by 10 to 58%. ", "For a random 30 early molecules of over 35 atoms, a longer search of the gas's shapes, from another seed, gained at most 0.6 kJ/mol (0.3% of the static energy). "], "spin": {"net_unpaired_electrons": "0", "about": "The lowest that was found in r²SCAN, for the molecule in its starting shape. It's held in both phases, with the crystal's molecules parallel.", "others_in_kJ_per_mol_above_it": {"2": 164}}, "sublimation": [{"change": "Mo(C6H6)2, crystal → Mo(C6H6)2, gas", "static_energy_kJ_per_mol": {"rev-vdW-DF2": 98.5, "r²SCAN-D4": 90.2, "r²SCAN+rVV10": 105.2, "PBE0-D4": 85.5, "range": "19.7 kJ/mol, 21% of their mean size"}, "enthalpy_at_298_K_kJ_per_mol": {"rev-vdW-DF2": 93.7, "r²SCAN-D4": 85.4, "r²SCAN+rVV10": 100.4, "PBE0-D4": 80.7, "range": "19.7 kJ/mol, 22% of their mean size"}, "entropy_at_298_K_and_1_bar_J_per_mol_K": 176, "zero_point_change_kJ_per_mol": -2.0}], "vapour_pressure_over_the_crystal": {"°C": [25, 75, 125, 175], "log10_Pa": {"r²SCAN-D4": [-0.8, 1.4, 2.9, 4.2], "r²SCAN+rVV10": [-3.4, -0.9, 1.0, 2.4], "PBE0-D4": [2.1, 3.6, 4.7]}, "K_at_which_it_is_133_Pa_(1_Torr)": {"rev-vdW-DF2": 407, "r²SCAN-D4": 370, "r²SCAN+rVV10": 437, "PBE0-D4": 350, "range": "87 K, 22% of their mean size"}}, "parts_of_the_first_static_energy_kJ_per_mol": {"parting_the_rigid_molecules_in_rev-vdW-DF2": 99.6, "their_relaxing_in_the_gas_in_rev-vdW-DF2": -1.1, "the_D4_term_of_r²SCAN-D4": 58.4, "the_D4_term_of_PBE0-D4": 98.4}, "in_rev-vdW-DF2": {"mean_bonds_Å": {"relaxed_crystal": {"Mo–C": 2.281}, "gas": {"Mo–C": 2.278}}, "crystal": {"density_g_per_cm3": 1.881, "short_contacts_between_molecules_Å": {"C···H": 2.81, "H···H": 2.31, "C···C": 3.77}, "lowest_optical_modes_at_Γ_cm-1": "41 43 43 46 46 46 58 58 58 67 67 68", "space_group": "Pa-3", "hall_symbol": "-P 2ac 2ab 3", "cell_Å_and_degrees": [9.62, 9.62, 9.62, 90.0, 90.0, 90.0], "fractional_sites": "Mo 0.0000 0.0000 0.0000; C 0.7726 0.9454 0.9610; C 0.8405 0.8248 0.0136; H 0.6827 0.9888 0.0153; H 0.8019 0.7723 0.1068"}, "gas": {"Mo(C6H6)2": {"search": "The learned potential OrbMol-v2 relaxed 16 shaken starts, with any groups turned, and no other isomer tried. DFT relaxed the shape that it has in the crystal's start, and the potential's lowest. The first ended lower, by 2.4 kJ/mol. One ring was then turned halfway to its next atom and it was relaxed again, which gained under 0.3 kJ/mol, if anything.", "ligand_atoms_at_bonding_distance": "Mo has 12 C", "dipole_D": 0.0, "symmetry_within_0.3_Å": {"symmetry_number": 12}, "lowest_modes_cm-1": "34 111 111 275 339 339 346 346 375 427 427 448", "structure_Å": "Mo 0.000 0.000 0.000; C -1.710 0.526 -1.409; C -1.412 1.675 -0.624; C -2.022 -0.709 -0.774; C -1.424 1.589 0.796; C -2.034 -0.794 0.647; C -1.736 0.355 1.432; C 2.034 0.794 -0.647; C 2.022 0.709 0.774; C 1.736 -0.355 -1.432; C 1.710 -0.526 1.409; C 1.424 -1.589 -0.796; C 1.412 -1.675 0.624; H -1.690 0.589 -2.500; H -1.161 2.620 -1.113; H -2.240 -1.594 -1.376; H -1.184 2.469 1.399; H -2.262 -1.745 1.135; H -1.734 0.286 2.523; H 2.262 1.745 -1.135; H 2.240 1.594 1.376; H 1.734 -0.286 -2.523; H 1.690 -0.589 2.500; H 1.184 -2.469 -1.399; H 1.161 -2.620 1.113"}}}, "doubts": ["Some of these results are doubtful; see the notes after them."], "notes_on_the_results": {"doubts": ["The crystal wasn't fully relaxed, and has a force of 0.02 eV/Å."]}, "run_times": ["r²SCAN single point on a molecule, to choose its spin, in VASP, 2 runs (25 atoms): 96 to 240 s each on 16 vCPUs (AMD EPYC).", "rev-vdW-DF2 relaxation of a crystal and its cell in VASP (100 atoms): 366 s on 16 vCPUs (AMD EPYC).", "rev-vdW-DF2 force constants of a crystal by finite differences in VASP (200 atoms): 3,058 s on 16 vCPUs (AMD EPYC).", "phonons and free energies from the force constants, in Phonopy (100 atoms): 4 s on 4 vCPUs (AMD EPYC).", "single points on a crystal, up to r²SCAN+rVV10, in VASP (100 atoms): 174 s on 16 vCPUs (Intel Xeon).", "single points on a crystal, up to PBE0, in VASP (100 atoms): 1,525 s on 16 vCPUs (AMD EPYC).", "rev-vdW-DF2 single point on a molecule in its crystal's shape, in VASP (25 atoms): 91 s on 16 vCPUs (AMD EPYC).", "a search of a molecule's shapes, with the learned potential OrbMol-v2 (25 atoms): 53 s on 8 vCPUs (AMD EPYC).", "rev-vdW-DF2 relaxation of a molecule in VASP, 3 runs (25 atoms): 140 to 1,093 s each on 16 vCPUs (AMD EPYC, Intel Xeon).", "rev-vdW-DF2 force constants of a molecule by finite differences in VASP (25 atoms): 400 s on 16 vCPUs (Intel Xeon).", "single points on a molecule, up to r²SCAN+rVV10, in VASP (25 atoms): 224 s on 16 vCPUs (Intel Xeon).", "single points on a molecule, up to PBE0, in VASP (25 atoms): 149 s on 16 vCPUs (AMD EPYC)."]}